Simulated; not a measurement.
{"formula": "RbH2PO3", "space_group": "P2_1/c", "property": "point defect", "of": {"defect": "interstitial Rb"}, "method": {"name": "HSE06 supercell at one k-point, with the atoms held where r²SCAN left them after a search in PBEsol, and corrected for its size", "program": "VASP 6.6.1, with our DFT code for the band gap and the permittivities, and pydefect 0.10.1 for the correction"}, "notes": ["Charges from +1 to −3 were calculated, in a supercell of 112 atoms whose images lie 11.5 Å apart. There, at one mean-value k-point, away from Γ, VASP relaxed twelve defect structures with PBEsol, and then, with r²SCAN, the best at each charge that the defect held. A relaxation stops, often at its first step in the second functional, once it is predicted to gain under 4 meV more in the first or 8 meV in the second, and that gain is counted. One that runs out of steps may have up to 50 meV left. The size correction (after Kumagai and Oba) uses a static permittivity of 4.7 to 5.6 by axis.", "Only its likeliest places were calculated, so a lower one may have been missed. Only the nearest neighbours are listed, so longer bonds may be left out.", "The remaining notes are on the crystal's structure and ground state.", "The gap in r²SCAN is typically 20 to 30% too narrow, by our tests."], "caution": "Some of these results are doubtful; see the notes after them.", "values": {"host_band_gap_eV": 8.1, "stable_charges": [1], "further_charges_may_be_stable": true, "transition_levels": []}, "structure": {"cell": {"a": 7.547, "b": 8.695, "c": 12.535, "beta": 102.59}, "sites": [["Rb", "4e", 0.0531, 0.0192, 0.2305], ["Rb", "4e", 0.3992, 0.2408, 0.4875], ["H", "4e", 0.1945, 0.5906, 0.0187], ["H", "4e", 0.2676, 0.5916, 0.5487], ["H", "4e", 0.2357, 0.1505, 0.6931], ["H", "4e", 0.3704, 0.6384, 0.2444], ["P", "4e", 0.0719, 0.715, 0.0027], ["P", "4e", 0.4738, 0.5022, 0.2529], ["O", "4e", -0.0008, 0.7368, 0.1036], ["O", "4e", 0.062, 0.1891, 0.604], ["O", "4e", 0.1943, 0.6436, 0.4815], ["O", "4e", 0.3297, 0.1291, 0.7612], ["O", "4e", 0.395, 0.0052, 0.1374], ["O", "4e", 0.4497, 0.5149, 0.847]], "relaxed_in": "r²SCAN", "starting_structure": "a measured one from the Crystallography Open Database"}, "ground_state": {"method": "r²SCAN", "program": "our DFT code", "energy_above_hull_meV_per_atom": 4, "magnetic_order": "none"}, "notes_on_the_results": {"notes": ["VASP then ran HSE06 on five of the defect's structures and on the perfect cell, with the atoms held. Those are the states that were stable in r²SCAN or might become so, and the hybrid hasn't tested any other charge. The valence-band top is the perfect cell's highest level, moved by r²SCAN's step from its k-point to the true top, and the gap of 8.1 eV is HSE06's by our DFT code.", "The study in r²SCAN has these doubts. A charge more negative than 0 would be unusual for this defect, and isn't counted. Whether a charge more negative than +1 is stable isn't known, since that turns on an energy that this method can't give. The hybrid ran only on its structures, so a level beside a charge of −1 isn't settled here either.", "As the Fermi level rises through the gap, the defect's charge seems to go from +1 to −1, then −3. (+1/−1) isn't settled, and came out 5.61 eV above the valence-band top and 2.49 eV below the conduction-band bottom. It takes more than one electron at once (negative U), and there the charge 0 lies 0.84 eV higher. (−1/−3) isn't settled, and came out 7.14 eV above the valence-band top and 0.96 eV below the conduction-band bottom. It takes more than one electron at once (negative U), and there the charge −2 lies 0.44 eV higher.", "Counting from the valence-band top, the study from r²SCAN's energies, in the same gap, has (+1/−1) at 5.54 eV; (−1/−3) at 7.11 eV. Not all of that study's levels are settled.", "At a charge of +1, it has 2 H at 2.61 to 3.47 Å, 6 O at 2.77 to 3.18 Å, 3 P at 3.19 to 3.39 Å and 3 Rb at 3.42 to 3.51 Å, and one H atom has moved 1.3 Å away from it. At a charge of −1, it has 4 H at 2.62 to 3.56 Å, 7 O at 2.76 to 3.19 Å, 3 P at 3.22 to 3.39 Å and 3 Rb at 3.40 to 3.57 Å, and one H atom has moved 1.9 Å off its site. At a charge of −3, it has 4 H at 2.45 to 3.25 Å, 3 O at 2.82 to 2.96 Å, 4 P at 3.33 to 3.44 Å and 1 Rb at 3.46 Å, and 2 H atoms have moved 2.2 to 2.7 Å off their sites.", "At a charge of −3 at least one starting structure didn't settle, or rearranged the whole cell, and is left out. At a charge of −1 or −3 the defect has more electrons than its kind usually holds. The extra electrons may be trapped on the host's atoms beside it, and no run shows whether they would be lower if trapped far away.", "HSE06 often makes so wide a gap too narrow, by a few tenths of an eV or, in the widest, by over 2 eV, so levels may lie further from one edge or both than is given, and one just inside the true gap may be missed."], "on_the_method": {"known_error": "This sort of defect wasn't checked systematically, but donors' levels deeper than 0.1 eV were 0.3 eV from measured ones on average, and anion vacancies' 0.5 eV."}}, "run_times": {"this_property": ["Our DFT code, r²SCAN single point (56 atoms, 12 k-points): 10 s on 16 vCPUs (AMD EPYC).", "Our DFT code, HSE06 single point with band energies (56 atoms, 12 k-points, bands at 2 k-points): 3.8 min on 32 vCPUs (AMD EPYC).", "Our DFT code, r²SCAN single point with band energies (56 atoms, 24 k-points, bands at 4 k-points): 12 s on 16 vCPUs (AMD EPYC).", "Our DFT code, r²SCAN DFPT Γ-point phonons, permittivity and Born charges with their ground state (56 atoms, 12 k-points, further k-points of its own for the field's response): 2.8 min on 16 vCPUs (AMD EPYC).", "pydefect, finite-size charge corrections, 18 runs: 2 to 4 s each on 4 vCPUs (AMD EPYC), summing to 46 s.", "Its runs, timed or not, include those on the perfect crystal, and the semilocal search for the defect's structures."]}}